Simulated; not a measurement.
{"formula": "Na2MnI2Cl2", "space_group": "C2/m", "property": "Bader charges", "method": {"name": "r²SCAN+U+rVV10 (U = 1.7 eV on Mn), with Bader's analysis of the density", "program": "our DFT code", "known_error": "In our tests on over 100 crystals, our DFT code's and VASP's mean charges of an element differed by 0.01 e in the median, and by about 0.3 e at most, in perchlorates, where our DFT code's match a calculation with all the electrons."}, "notes": ["A Bader charge is not an oxidation state: in a salt it's usually smaller, and in an alloy it also counts how the atoms share the space.", "Our own script averages the atoms' charges, and gives any maximum of the density on a bond between two like atoms of a non-metal or metalloid to those atoms.", "The values leave out spin–orbit coupling.", "The remaining notes are on the crystal's structure and ground state.", "In our tests on five chlorides and bromides, the gap in r²SCAN with a U was up to 1.5 eV too narrow.", "With spin–orbit coupling a gap in r²SCAN+U+rVV10 is usually too narrow, so it needn't be nearer the real one than the gap without.", "r²SCAN+U+rVV10 can choose the wrong magnetic order, or give one to a crystal that really has none."], "values": {"mean_charges_e": {"Na": 0.88, "Mn": 1.34, "I": -0.73, "Cl": -0.82}, "mean_basin_volumes_Å3": {"Na": 9.6, "Mn": 12.9, "I": 50.0, "Cl": 33.6}}, "structure": {"cell": {"a": 14.189, "b": 4.255, "c": 7.168, "beta": 112.06}, "sites": [["Na", "4i", 0.236, 0, 0.7238], ["Mn", "2a", 0, 0, 0], ["I", "4i", 0.4078, 0, 0.1709], ["Cl", "4i", 0.1505, 0, 0.313]], "relaxed_in": "r²SCAN+U+rVV10 (U = 1.7 eV on Mn)", "starting_structure": "a calculated one from the Alexandria database"}, "ground_state": {"method": "r²SCAN+U+rVV10", "program": "our DFT code", "energy_above_hull_meV_per_atom": 42, "magnetic_order": "antiferromagnetic"}, "run_times": {"this_property": ["Our DFT code, r²SCAN+U+rVV10 single point with Bader charges (14 atoms, 120 k-points, spin-polarised): 74 s on 16 vCPUs (Intel Xeon)."]}}